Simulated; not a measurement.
{"formula": "MnInCr4S8", "space_group": "F-43m", "property": "relaxed structure and formation energy", "method": {"name": "r²SCAN", "program": "dft", "known_error": "On magnetic metals in our tests, it missed measured formation enthalpies by 0.08 eV per atom and volumes by 2% on average. Its competing phases and elements may have used any of our builds. Put on one zero, their energies agreed within 0.13 meV per atom in nine of ten, but about one magnetic run in fifty ended in another state."}, "notes": ["A learned potential took the relaxation's first steps, and DFT finished it. No distortion of lower symmetry was looked for, except any that an order of spins or orbitals brings, so the crystal may be unstable against one.", "The hull is built from a list of measured and predicted phases of these elements, in the same method. Most of those were relaxed by a learned potential and then loosely by DFT, which in a few left the potential's cell as it was.", "In our tests the cohesive energies of 22 transition metals missed by 0.4 eV per atom on average, and a compound carries its elements' errors in proportion.", "The states at the Fermi level are averaged over about 0.1 eV.", "A label such as S1 counts that element's sites, in the structure's order.", "Our list of phases has no other structure of this formula, so none was compared.", "Without a U, r²SCAN can turn an insulating sulfide or selenide with moments into a metal, as r²SCAN did GaV₄S₈ in our tests, though most such metals had no gap in HSE06 either.", "r²SCAN can give a metal moments that are too large, or that the real one lacks, and can choose the wrong order."], "structure": {"cell": {"a": 10.21}, "sites": [["Mn", "4a", 0, 0, 0], ["In", "4c", 0.25, 0.25, 0.25], ["Cr", "16e", 0.6283, 0.6283, 0.6283], ["S", "16e", 0.3897, 0.3897, 0.3897], ["S", "16e", 0.8645, 0.8645, 0.8645]], "relaxed_in": "r²SCAN", "before_relaxation": {"source": "a guess, made by putting other elements into another crystal's structure, and relaxing or resizing it with learned potentials", "space_group": "F-43m", "cell": {"a": 10.235}, "sites": [["Mn", "4a", 0, 0, 0], ["In", "4c", 0.25, 0.25, 0.25], ["Cr", "16e", 0.6274, 0.6274, 0.6274], ["S", "16e", 0.3893, 0.3893, 0.3893], ["S", "16e", 0.8639, 0.8639, 0.8639]]}}, "values": {"formation_energy_eV_per_atom": -1.017, "energy_above_hull_meV_per_atom": 11, "cohesive_energy_eV_per_atom": 4.1, "band_gap_eV": 0.0, "states_at_fermi_level_per_eV_per_atom": 0.34, "unenhanced_sommerfeld_coefficient_mJ_per_K2_per_mol_of_atoms": 0.8, "density_g_per_cm3": 3.96, "volume_Å3_per_atom": 19.0, "magnetic_order": "ferrimagnetic", "kind_of_order_is_decided_in_this_method": true, "net_moment_μB_per_formula_unit": 7.7, "dimensions_of_bonding": 3, "is_polar": false, "nearest_neighbours_Å": {"Mn–S": 2.4, "Cr–S": 2.41, "In–S": 2.47}, "neighbours": {"Mn": "4 S at 2.40 Å [MnS₄ tetrahedron]", "In": "4 S at 2.47 Å [InS₄ tetrahedron]", "Cr": "6 S (3 at 2.41 and 3 at 2.45 Å) [CrS₆ octahedron, angles 81 to 96°]", "S1": "3 Cr at 2.45 Å and 1 In at 2.47 Å", "S2": "1 Mn at 2.40 Å and 3 Cr at 2.41 Å"}, "shortest_distances_of_other_pairs_Å": {"Cr–Cr": 3.52}, "lowest_mixture_of_other_formulas": [{"formula": "MnCr2S4", "space_group": "Fd-3m", "share_of_atoms": 0.5, "formation_energy_eV_per_atom": -1.108, "structure_is_from": "the Materials Project"}, {"formula": "Cr2S3", "space_group": "R-3", "share_of_atoms": 0.357, "formation_energy_eV_per_atom": -1.044, "structure_is_from": "the Materials Project"}, {"formula": "InS", "space_group": "P6_3/mmc", "share_of_atoms": 0.143, "formation_energy_eV_per_atom": -0.707, "structure_is_by_analogy": true}], "energy_above_that_mixture_meV_per_atom": 11}, "notes_on_the_results": {"notes": ["Through its 4 S, Mn shares corners with 12 Cr. Through its 4 S, In shares corners with 12 Cr. Through its 6 S, Cr shares edges with 6 Cr, and corners with 3 Mn and 3 In.", "The formation energy is relative to antiferromagnetic δ-Mn (lower in r²SCAN than its usual form), tetragonal In, antiferromagnetic bcc Cr and orthorhombic S₈.", "The InS in the mixture lies 5 meV per atom below a measured form, which is in space group Pnnm (COD 1540925).", "The relaxed crystal is itself among the listed phases, one built by analogy with a form of CdMnCr₄S₈.", "Its Fermi level lies about 0.8 eV above a gap of about 0.7 eV, with 1 electron between them for every 14 atoms."]}, "run_times": {"relaxation_and_ground_state": ["The learned potential PET-OMat, first guess at the structure, which DFT may not use (14 atoms): 12 s on 4 vCPUs (Intel Xeon).", "r²SCAN single point, 5 runs (14 atoms, spin-polarised): from 17 s (4×4×4 k-mesh) to 31 s (7×7×7 k-mesh) on 4 vCPUs (AMD EPYC), summing to 1.9 min.", "r²SCAN single point, 8 runs (spin-polarised, light settings): from 10 s (14 atoms, 6×6×6 k-mesh) to 33 s (28 atoms, 108 k-points) on 16 vCPUs (AMD EPYC), summing to 2.6 min.", "r²SCAN relaxation, 3 runs (spin-polarised): from 12 s (14 atoms, 5×5×5 k-mesh, 5 steps) to 41 s (28 atoms, 72 k-points, 6 steps) on 16 vCPUs (AMD EPYC), summing to 70 s.", "r²SCAN single point with band energies (14 atoms, 7×7×7 k-mesh, bands at 47 k-points, spin-polarised): 26 s on 16 vCPUs (AMD EPYC).", "Together these used 76 vCPU-minutes."]}}